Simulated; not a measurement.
{"formula": "Zn3TeSe2", "space_group": "Cc", "property": "Seebeck coefficient against doping and temperature", "of": {"carriers": "electrons"}, "method": {"name": "Boltzmann equation at a constant relaxation time, on HSE06's bands with spin–orbit coupling, as our own script fitted them to its levels and r²SCAN's", "program": "The DFT code and BoltzTraP2 26.3.1"}, "notes": ["BoltzTraP2 interpolated the bands from 211 k-points that symmetry leaves distinct, and misses further points near the edges by about 1 meV.", "Each mass is that of one parabolic band with as many electrons and the same conductivity or Seebeck coefficient.", "The values without an axis are for grains of all orientations side by side. In so low a symmetry the axes are the conductivity's principal ones, which are found anew at each doping and temperature.", "While one sign of carrier conducts, the coefficient depends on how the relaxation time changes with energy, and not on its length. The second set of values has scattering in proportion to the density of states, which in doped crystals missed measurements by more, nearly always falling short, and sometimes had the wrong sign.", "The highest power factor is sought among the dopings of 10¹⁷ to 10²¹ per cm³ that give the coefficient the carriers' own sign, and leave the Fermi level within 0.5 eV of the gap.", "Doping only moves the Fermi level in the static crystal's bands, which is crude at 10²¹ per cm³. Phonon drag and polarons are left out, and whether the crystal can be so doped or so heated isn't calculated.", "The remaining notes are on the crystal's structure and ground state.", "The gap in r²SCAN+rVV10 is typically 20 to 30% too narrow, by our tests.", "With spin–orbit coupling a gap in r²SCAN+rVV10 is usually too narrow, so it needn't be nearer the real one than the gap without."], "caution": "Some of these results are doubtful; see the notes after them.", "structure": {"cell": {"a": 7.088, "b": 12.278, "c": 7.086, "beta": 109.43}, "sites": [["Zn", "4a", 0, 0.0824, 0], ["Zn", "4a", 0.0215, 0.2409, 0.5016], ["Zn", "4a", 0.0264, 0.4066, 0.0202], ["Te", "4a", 0.3911, 0.0853, 0.1315], ["Se", "4a", 0.39, 0.2541, 0.6326], ["Se", "4a", 0.3912, 0.4172, 0.1319]], "relaxed_in": "r²SCAN+rVV10", "starting_structure": "a calculated one from the Alexandria database"}, "values": {"net_doping_per_cm3": [1e+18, 1e+19, 1e+20, 1e+21], "seebeck_coefficient_microvolt_per_K": {"300 K": [-237, -83, -22, null], "600 K": [-325, -146, -44, null], "900 K": [-380, -193, -67, null]}, "seebeck_coefficient_with_scattering_by_density_of_states_microvolt_per_K": {"300 K": [-189, -51, -5, null], "600 K": [-272, -99, -11, null], "900 K": [-322, -138, -19, null]}, "seebeck_coefficient_by_axis_microvolt_per_K": {"best conducting": {"300 K": [-236, -83, -22, null], "600 K": [-325, -146, -44, null], "900 K": [-380, -193, -68, null]}, "second": {"300 K": [-236, -83, -22, null], "600 K": [-325, -146, -44, null], "900 K": [-380, -193, -67, null]}, "third": {"300 K": [-237, -83, -22, null], "600 K": [-325, -146, -44, null], "900 K": [-380, -194, -66, null]}}, "conductivity_over_relaxation_time_1e18_per_ohm_m_s": {"300 K": [0.21, 1.9, 14, null], "600 K": [0.19, 1.8, 13, null], "900 K": [0.18, 1.7, 13, null]}, "conductivity_over_relaxation_time_by_axis_1e18_per_ohm_m_s": {"best conducting": {"300 K": [0.21, 1.9, 14, null], "600 K": [0.2, 1.8, 14, null], "900 K": [0.18, 1.7, 13, null]}, "second": {"300 K": [0.21, 1.9, 14, null], "600 K": [0.19, 1.8, 13, null], "900 K": [0.18, 1.7, 13, null]}, "third": {"300 K": [0.2, 1.9, 14, null], "600 K": [0.19, 1.8, 13, null], "900 K": [0.18, 1.7, 13, null]}}, "fermi_level_above_the_conduction_band_bottom_eV": {"300 K": [0.0, 0.12, 0.48, null], "600 K": [-0.06, 0.1, 0.47, null], "900 K": [-0.15, 0.06, 0.45, null]}, "conductivity_mass_in_electron_masses": {"300 K": [0.14, 0.15, 0.21, null], "600 K": [0.15, 0.15, 0.21, null], "900 K": [0.16, 0.16, 0.22, null]}, "seebeck_mass_in_electron_masses": {"300 K": [0.13, 0.13, 0.16, null], "600 K": [0.13, 0.14, 0.16, null], "900 K": [0.14, 0.14, 0.17, null]}, "highest_power_factor_over_relaxation_time_1e10_W_per_m_K2_s": {"300 K": 1.5, "600 K": 3.9, "900 K": 7.0}, "doping_at_that_power_factor_per_cm3": {"300 K": 4e+18, "600 K": 1e+19, "900 K": 2e+19}, "seebeck_coefficient_at_that_power_factor_microvolt_per_K": {"300 K": -135, "600 K": -139, "900 K": -136}, "gap_of_these_bands_eV": 2.09}, "ground_state": {"method": "r²SCAN+rVV10", "program": "dft", "energy_above_hull_meV_per_atom": 14, "magnetic_order": "none"}, "notes_on_the_results": {"notes": ["The bands are r²SCAN's, corrected by a fit to HSE06's own levels at 38 k-points. Near the edges the fit misses a point that is left out of it by about 1 meV, on average.", "The bands have a gap of 2.09 eV, against a gap of 1.61 eV in r²SCAN with spin–orbit coupling.", "Within 0.3 eV of their bottom, the conduction bands have minima at Γ (one valley).", "A null Seebeck coefficient at one doping is where the Fermi level would lie over 0.5 eV beyond the gap, which wasn't calculated."], "on_the_method": {"known_error": "In our only tests with gaps over 1 eV in r²SCAN, on three oxides and TiCoSb, whose gaps reach 2.2 eV, it fell short of all 14 measured coefficients, typically by a third."}}, "run_times": {"this_property": ["r²SCAN single point (12 atoms, 36 k-points): 19 s on 4 vCPUs (Intel Xeon Platinum 8259CL).", "r²SCAN single point (12 atoms, 135 k-points): 13 s on 16 vCPUs (Intel Xeon).", "r²SCAN single point with band energies (12 atoms, 36 k-points, bands at 64 k-points): 9 s on 16 vCPUs (AMD EPYC).", "r²SCAN single point with band energies (12 atoms, 36 k-points, bands at 5 k-points): 10 s on 4 vCPUs (AMD EPYC).", "r²SCAN+SOC single point with band energies, 6 runs (12 atoms, 36 k-points): from 28 s (bands at 8 k-points) to 68 s (bands at 64 k-points) on 16 vCPUs (AMD EPYC), summing to 5.1 min.", "Gaussian-process model of a hybrid's correction to the bands, 3 runs: 1 s each on 4 vCPUs (Intel Xeon), summing to 3 s.", "HSE06+SOC single point with band energies, 3 runs (12 atoms, 18 k-points, light settings): from 2.6 min (bands at 9 k-points) to 3.7 min (bands at 12 k-points) on 32 vCPUs (AMD EPYC), summing to 9.2 min.", "BoltzTraP2, band interpolation and Boltzmann transport (12 atoms, 12 bands, 211 irreducible k-points): 16 s on 4 vCPUs (Intel Xeon).", "BoltzTraP2, band interpolation and search for valleys (12 atoms, 12 bands, 211 irreducible k-points): 10 s on 4 vCPUs (Intel Xeon).", "Together these used 6.4 vCPU-hours."]}}